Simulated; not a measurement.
{"formula": "Bi2MgSe4", "space_group": "R-3m", "property": "point defect", "of": {"defect": "Li on Mg's site"}, "method": {"name": "HSE06 supercell at one k-point, with the atoms held where r²SCAN+rVV10 left them after a search in PBEsol, and corrected for its size", "program": "VASP 6.6.1, with our DFT code for the band gap and the permittivities, and pydefect 0.10.1 for the correction"}, "notes": ["Charges from +1 to −1 were calculated, in a supercell of 49 atoms whose images lie 10.8 Å apart. There, at one mean-value k-point, away from Γ, VASP relaxed eight defect structures with PBEsol, and then, with r²SCAN+rVV10, the best at each charge that the defect held. A relaxation stops, often at its first step in the second functional, once it is predicted to gain under 4 meV more in the first or 8 meV in the second, and that gain is counted. One that runs out of steps may have up to 50 meV left. The size correction (after Kumagai and Oba) uses a static permittivity of 14 to 53 by axis.", "Only the nearest neighbours are listed, so longer bonds may be left out.", "A shallow level's depth isn't the hybrid's own, since the model takes its mass and permittivity from the study in r²SCAN.", "The remaining notes are on the crystal's structure and ground state.", "The ground state's two gaps alone don't show whether spin–orbit coupling has inverted the bands.", "Without spin–orbit coupling, the gap in r²SCAN+rVV10 of a compound of Pb, Bi or Po can be far wider than the real one, as it is in PbTe and Bi₂Te₃.", "With spin–orbit coupling a gap in r²SCAN+rVV10 is usually too narrow, unless the bands are inverted, so it needn't be nearer the real one than the gap without."], "caution": "Some of these results are doubtful; see the notes after them.", "values": {"host_band_gap_eV": 1.2, "stable_charges": [0, -1], "transition_levels": [{"charges": "0/-1", "above_valence_band_eV": 0.0, "below_conduction_band_eV": 1.2, "kind": "shallow acceptor"}]}, "structure": {"cell": {"a": 4.072, "c": 39.001}, "sites": [["Mg", "3a", 0, 0, 0], ["Bi", "6c", 0, 0, 0.4226], ["Se", "6c", 0, 0, 0.1296], ["Se", "6c", 0, 0, 0.2958]], "relaxed_in": "r²SCAN+rVV10", "starting_structure": "a guess, made by putting other elements into a known structure and scaling its cell"}, "ground_state": {"method": "r²SCAN+rVV10", "program": "our DFT code", "energy_above_hull_meV_per_atom": 12, "magnetic_order": "none"}, "notes_on_the_results": {"notes": ["VASP then ran HSE06 on two of the defect's structures and on the perfect cell, with the atoms held. Those are the states that were stable in r²SCAN or might become so, and the hybrid hasn't tested any other charge. The valence-band top is the perfect cell's highest level, moved by r²SCAN's step from its k-point to the true top, and the gap of 1.2 eV is HSE06's by our DFT code. These values leave out spin–orbit coupling, which narrows the ground state's gap by 0.65 eV.", "As the Fermi level rises through the gap, the defect's charge goes from 0 to −1. (0/−1) is shallow: no deeper state of its hole was found, and a hydrogen-like model with a calculated band mass of 0.51 free-electron masses binds it by under 0.01 eV. No positive state was found to be stable in the gap.", "Counting from the valence-band top, the study from r²SCAN+rVV10's energies, in the same gap, has (0/−1) shallow, under 0.01 eV from the valence-band top by a hydrogen-like model.", "At a charge of −1, it has 6 Se at 2.78 to 2.87 Å, where Mg had 6 Se at 2.77 Å.", "In HSE06 some of the charge is in a band at a charge of 0, so that state is left out.", "These further numbers aren't settled. A state at a charge of 0 isn't counted, since some of the charge is in a band. If it is counted, then by HSE06's own states, at 0 and −1, (0/−1) lies 0.23 eV inside the valence band. The energy of so spread a hole depends on the cell. At its one k-point, the perfect crystal's highest filled level lies 0.33 eV below the valence-band top, and the hole gains up to 0.10 eV by exchange with itself."], "on_the_method": {"known_error": "Only two deep acceptors' levels were checked, which were 0.06 and 0.13 eV deeper than measured."}}, "run_times": {"this_property": ["Our DFT code, r²SCAN single point, 2 runs (7 atoms): 7 s (64 k-points) and 13 s (256 k-points) on 4 vCPUs (AMD EPYC).", "Our DFT code, r²SCAN single point with band energies, 2 runs (7 atoms, 64 k-points): 6 s (bands at 3 k-points) and 12 s (bands at 48 k-points) on 4 vCPUs (AMD EPYC).", "Our DFT code, HSE06 single point with band energies (7 atoms, 100 k-points, bands at 3 k-points): 56 s on 16 vCPUs (AMD EPYC).", "Our DFT code, r²SCAN single point with band energies (7 atoms, 98 k-points, bands at 4 k-points): 7 s on 4 vCPUs (AMD EPYC).", "Our DFT code, r²SCAN DFPT Γ-point phonons, permittivity and Born charges with their ground state (7 atoms, 128 k-points, 432-point k-mesh for the density and further k-points of its own for the field's response): 67 s on 16 vCPUs (AMD EPYC).", "pydefect, finite-size charge corrections, 8 runs: 2 to 3 s each on 4 vCPUs, summing to 17 s.", "Its runs, timed or not, include those on the perfect crystal, and the semilocal search for the defect's structures."]}}